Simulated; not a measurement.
{"material": "anatase TiO₂ with 1 Zn for Ti and 1 interstitial Zn in 16 formula units, in the lowest arrangement found, stress-free", "wanted": "its permittivity, soft modes and gap, as a capacitor's dielectric", "series": ["anatase TiO₂ with 1 M for Ti and 1 interstitial M in 16 formula units, in the lowest arrangement found, stress-free: M changes", "anatase TiO₂ with 1 Zn for Ti in 16 formula units, made neutral, in the lowest arrangement found, stress-free: what makes it neutral changes", "anatase TiO₂ with n times 1 Zn for Ti and 1 interstitial Zn, in the lowest arrangement found, stress-free: the share changes"], "method": "Plane-wave PAW DFT in VASP 6.6.1 (a patched build, r10), at 0 K and without spin, in a neutral periodic cell, Ti₁₅Zn₂O₃₂. It has a cutoff of 600 eV, mostly the GW potentials, a correction for Pulay stress, and 4 k-points, moved a quarter of a step off Γ. The learned potential PET-MAD relaxed all 6 distinct arrangements of the added and missing atoms. It then searched for distortions from 190 shaken starts, and PBEsol relaxed its lowest 6 minima and went on from the lowest. The arrangements had two searches, of which the second and longer favoured symmetric ones, and replaced the first only if PBEsol put it 3 meV per formula unit lower. Each functional relaxed the atoms and the lattice itself, and went on downhill wherever a vibration at Γ was unstable, alone or with a strain, whose stiffness was taken from the learned potential. So only distortions with this cell's period were tried. Force constants are by central differences: along all 144 directions in PBEsol, and along the soft and polar ones (24 in r²SCAN+rVV10 and 26 in the LDA) in the others, with PBEsol's between the rest. Optical permittivities and Born charges are by perturbation theory, which VASP doesn't have for meta-GGAs. So each permittivity that is labelled r²SCAN+rVV10 has that functional's structure and forces, but PBEsol's optical part and Born charges on that structure. For fields of 1 MV/cm, the atoms are relaxed at fixed strain under the field's forces on their zero-field Born charges, with the symmetry that the field leaves. Gaps are on a finer mesh through Γ. A hybrid's is for the r²SCAN+rVV10 structure, as PBEsol's gap there plus the hybrid's change from it on a coarse mesh. The dielectric-dependent hybrid is PBE0 with its share of exact exchange set to 1 over PBEsol's mean optical permittivity there. In r²SCAN+rVV10 the force on an atom of Zn has a numerical ripple as it crosses the real-space grid. That was measured by sliding the whole crystal rigidly, at one k-point, and taken off the force constants, though some of it remains in the structure and in the values in a field. ", "definitions": "Permittivities are relative and at fixed strain, for one domain with classical ions at 0 K, and have no part from moving walls, hopping defects or carriers. a, b and c are the conventional axes of the ideal anatase structure, as this cell deforms them. Where it shears them, values along a, b and c are along the three perpendicular directions that lie nearest to them. A mean is a third of the trace. A numerical range is for every force constant being 0.1 eV/Å² stiffer or softer, and a permittivity is given as over a value where a direction that carries a dipole is too flat to resolve. The permittivity between two fields is the change in electric displacement over the change in field, each applied to the relaxed cell. An axis's soft mode is the lowest transverse vibration that gives at least a tenth of the ions' permittivity along it, or else the one that gives most. Where several give about a tenth, a slight change in the forces can change which that is. A negative frequency is an imaginary one. A polar distortion is one that allows a polarisation which the ions on their ideal sites wouldn't, and may be only a dopant's off-centring. Shifts are from the nearest ideal sites, less the anions' mean shift. Their polarisation has no part from the electrons, and includes that of the atoms that move around a dopant or vacancy, which isn't ferroelectricity. Space groups hold within 0.012 Å, and coordinations are Hoppe's effective ones. A cell's framework is the bonds of the cations on Ti's sites, up to 1.3 times each one's mean length. The cell counts as its phase while it keeps most of the ideal framework's bonds, gains few others, and keeps roughly its shape, so it may be tilted, distorted, or rebuilt around a dopant.", "known_errors": ["Against measurements, where the first method is judged by marks that were set beforehand. In these checks alone, a cell with any polar distortion counts as having a 1/ε of 0, since none of the measured crystals is ferroelectric.", "1/ε of rutile, anatase, SnO₂ and GeO₂ at room temperature, in r²SCAN+rVV10, PBEsol and the LDA: 7 values are off by a mean 27%, 31% and 21%, or with signs −23%, −31% and −19% (mark 20%). That misses.", "1/ε of rutile, titanates and BaZrO₃ under 50 K, in r²SCAN+rVV10, PBEsol and the LDA: 6 values are off by a mean 32%, 49% and 31%, or with signs −27%, −49% and −2.7% (mark 20%). That misses.", "1/ε between undoped oxides or their axes, in r²SCAN+rVV10, PBEsol and the LDA: 20 changes are off by 23%, 24% and 26% of their mean size (mark 50%); the sign is right in 20, 20 and 20 of 20 (mark 80%). That passes. Scored again afterwards, with each polar cell's own permittivity: 20 changes are off by 24%, 26% and 26% of their mean size; the sign is right in 20, 19 and 20 of 20.", "1/ε with doping or alloying, in rutile, perovskites and MgO, where Al in rutile has only a sign, in r²SCAN+rVV10, PBEsol and the LDA: 7 changes are off by 132%, 122% and 136% of their mean size (mark 50%); the sign is right in 8, 5 and 7 of 10 (mark 80%). That misses. Scored again afterwards, with each polar cell's own permittivity: 7 changes are off by 62%, 72% and 63% of their mean size; the sign is right in 8, 6 and 7 of 10.", "SrTiO₃'s permittivity between ±1 MV/cm at room temperature, from a fit that is probably extrapolated, and which of two directions in rutile a field lowers more, in r²SCAN+rVV10, PBEsol and the LDA: 1 value is off by 39%, 54% and 17%, or with signs 39%, 54% and 17% (mark 30%); the sign is right in 1, 1 and 1 of 1 (mark 100%). That misses.", "Undoped oxides' soft modes at room temperature, in r²SCAN+rVV10, PBEsol and the LDA: 11 values are off by a mean 17%, 27% and 15%, or with signs −14%, −27% and −9% (mark 15%). That misses.", "Undoped oxides' lattice constants at room temperature, in r²SCAN+rVV10, PBEsol and the LDA: 12 values are off by a mean 0.2%, 0.3% and 1.2%, or with signs −0.2%, −0.3% and −1.2% (mark 0.5%). That passes.", "Undoped oxides' optical permittivity, which for the first method is PBEsol's on its structure, in r²SCAN+rVV10, PBEsol and the LDA: 7 values are off by a mean 15%, 16% and 15%, or with signs 15%, 16% and 15% (mark 10%). That misses.", "Undoped oxides' gaps, mostly optical ones, in HSE06, the dielectric-dependent hybrid, r²SCAN+rVV10, PBEsol and the LDA: 18 values are off by a mean 8%, 6%, 29%, 42% and 40%, or with signs −2.6%, 3.0%, −29%, −42% and −40% (mark 10%); 11 changes are off by 38%, 20%, 38%, 48% and 43% of their mean size (mark 50%); the sign is right in 10, 11, 10, 9 and 10 of 11 (mark 80%). That passes.", "A ferroelectric cell's permittivity is that of one frozen domain. So a dopant or strain that makes it more polar can lower it here, and yet raise it at room temperature, by bringing the Curie point nearer. No such permittivity has a check against measurements.", "A finer k-mesh moved a soft mode's force constant by up to 0.1 eV/Å² in rutile, anatase and SrTiO₃, which is about 3% of a permittivity of 100, and 30% of one of 1,000. Equivalent axes can differ by as much. Four cases were repeated whole on finer meshes, which moved their gaps by under 1%.", "In the first 63 repeats in Quantum ESPRESSO, with other potentials, PBEsol's 1/ε differed by a median 3%. Soft crystals differed more: KTaO₃'s permittivity was about 330 here and 2,500 there, and BaO's 109 and 75.", "A doped cell is one arrangement, and not an average over them. So the arrangement, and the cell's shape, can decide the sign of a change, and of a trend with the share.", "The learned potential slightly favours polar forms. Of the first 135 cells that were searched again from another seed, two ended lower, by 1 and 4 meV per formula unit. "], "doubts": ["Some of these results are doubtful; see the notes after them."], "static_permittivity_along_a_b_c": {"r²SCAN+rVV10": [72.0, 140, 26.2], "PBEsol": [85.5, 125, 27.9], "LDA": [61.8, 90.8, 26.0]}, "mean_static_permittivity": {"r²SCAN+rVV10": 79.5, "PBEsol": 79.6, "LDA": 59.5}, "optical_permittivity_along_a_b_c": {"PBEsol on the r²SCAN+rVV10 structure": [6.53, 6.73, 6.07], "PBEsol": [6.51, 6.72, 6.07], "LDA": [6.56, 6.77, 6.08]}, "along b (the most polarisable axis in PBEsol)": {"static_permittivity's_numerical_range": {"r²SCAN+rVV10": [121, 177], "PBEsol": [112, 149], "LDA": [84.5, 100]}, "permittivity_between_fields_of_±1_MV_per_cm": {"r²SCAN+rVV10": 80.2, "PBEsol": 91.1, "LDA": 71.7}, "polarisation_gained_in_each_field_uC_per_cm2": {"r²SCAN+rVV10": [7.01, 7.01], "PBEsol": [9.5, 6.45], "LDA": [6.26, 6.26]}, "energy_stored_in_each_field_J_per_cm3": {"r²SCAN+rVV10": [2.99, 2.99], "PBEsol": [2.98, 2.94], "LDA": [2.84, 2.84]}}, "soft_mode_along_a_b_c_per_cm": {"r²SCAN+rVV10": [221, 43, 326], "PBEsol": [63, 47, 312], "LDA": [220, 54, 328]}, "its_share_of_the_ions'_permittivity": {"r²SCAN+rVV10": [0.29, 0.53, 0.18], "PBEsol": [0.13, 0.43, 0.23], "LDA": [0.16, 0.31, 0.17]}, "the_cell's_lowest_and_highest_optical_vibration_per_cm": {"PBEsol": [47, 820]}, "gap_eV": {"r²SCAN+rVV10": 2.23, "PBEsol": 1.89, "LDA": 1.85, "HSE06": 3.5, "dielectric-dependent hybrid": 3.33}, "dielectric-dependent_hybrid's_share_of_exact_exchange": 0.155, "space_group": {"r²SCAN+rVV10": "Pmm2, with a polar distortion", "PBEsol": "Pm, with a polar distortion", "LDA": "Pmm2, with a polar distortion"}, "a_b_c_A": {"r²SCAN+rVV10": [3.828, 3.797, 9.505], "PBEsol": [3.822, 3.791, 9.543], "LDA": [3.792, 3.761, 9.447]}, "angles_deg": {"r²SCAN+rVV10": [90.0, 90.0, 90.0], "PBEsol": [90.0, 90.0, 90.0], "LDA": [90.0, 90.0, 90.0]}, "volume_per_formula_unit_A3": {"r²SCAN+rVV10": 34.54, "PBEsol": 34.56, "LDA": 33.68}, "mean_polar_shift_of_Ti_along_a_b_c_A": {"r²SCAN+rVV10": [0.0, 0.0, 0.005], "PBEsol": [0.0, -0.004, 0.005], "LDA": [0.0, 0.0, 0.005]}, "polarisation_of_the_ions'_shifts_by_formal_charges_uC_per_cm2": {"r²SCAN+rVV10": 3.2, "PBEsol": 3.6, "LDA": 3.6}, "what_explains_them_in_r²SCAN+rVV10": {"by_element": {"Zn": {"mean_bond_A": 2.018, "shortest_bond_A": 1.983, "coordination": 5.1, "largest_shift_A": 0.38, "mean_PBEsol_born_charge_along_a_b_c_e": [2.34, 2.34, 2.36]}, "Ti": {"mean_bond_A": 1.946, "shortest_bond_A": 1.842, "coordination": 5.8, "largest_shift_A": 0.1, "mean_PBEsol_born_charge_along_a_b_c_e": [6.28, 6.48, 5.61]}, "O": {"largest_shift_A": 0.35, "mean_PBEsol_born_charge_along_a_b_c_e": [-3.09, -3.18, -2.77]}}, "framework's_bonds": {"ideal": 96, "lost": 0, "new": 0}, "valence_edge": {"over_the_mean_potential_at_the_oxygen_cores_eV": 122.62, "elements'_shares": {"O": 0.77, "Zn": 0.21}}, "conduction_edge": {"over_the_mean_potential_at_the_oxygen_cores_eV": 124.85, "elements'_shares": {"Ti": 0.96}}}, "changes": {"from": "anatase TiO₂, stress-free", "1000 over the mean static permittivity": {"r²SCAN+rVV10": -8.4, "PBEsol": -6.7, "LDA": -5.6, "methods_agree_on_the_sign": "yes"}, "the permittivity between fields of ±1 MV/cm along the most polarisable axis": {"r²SCAN+rVV10": 22.9, "PBEsol": 28.5, "LDA": 18.6, "methods_agree_on_the_sign": "yes"}, "the gap, in eV": {"r²SCAN+rVV10": -0.32, "PBEsol": -0.25, "LDA": -0.26, "HSE06": -0.19, "dielectric-dependent hybrid": -0.17, "methods_agree_on_the_sign": "yes"}}, "r²SCAN+rVV10_structure": {"cell_A": [[7.655, 0.0, 0.0], [0.0, 7.595, 0.0], [0.0, 0.0, 9.505]], "fractional_positions": {"Zn": "0.0000 0.0000 0.0021; 0.0000 0.0000 0.5392", "Ti": "0.2596 0.2585 0.4974; 0.0000 0.2471 0.2451; 0.2537 0.0000 0.7577; 0.0000 0.5000 0.0060; 0.2596 0.7415 0.4974; 0.0000 0.7529 0.2451; 0.2473 0.5000 0.7548; 0.5000 0.0000 0.9962; 0.7404 0.2585 0.4974; 0.5000 0.2505 0.2444; 0.7463 0.0000 0.7577; 0.5000 0.5000 0.9963; 0.7404 0.7415 0.4974; 0.5000 0.7495 0.2444; 0.7527 0.5000 0.7548", "O": "0.0000 0.0000 0.2340; 0.2545 0.2516 0.7060; 0.0000 0.2443 0.4654; 0.2548 0.0000 0.9516; 0.2608 0.0000 0.5332; 0.0000 0.2556 0.0480; 0.2527 0.2541 0.2924; 0.0000 0.0000 0.7543; 0.0000 0.5000 0.2160; 0.2545 0.7484 0.7060; 0.0000 0.7557 0.4654; 0.2503 0.5000 0.9583; 0.2469 0.5000 0.5397; 0.0000 0.7444 0.0480; 0.2527 0.7459 0.2924; 0.0000 0.5000 0.7925; 0.5000 0.0000 0.2064; 0.7455 0.2516 0.7060; 0.5000 0.2588 0.4580; 0.7452 0.0000 0.9516; 0.7392 0.0000 0.5332; 0.5000 0.2501 0.0395; 0.7473 0.2541 0.2924; 0.5000 0.0000 0.7854; 0.5000 0.5000 0.2053; 0.7455 0.7484 0.7060; 0.5000 0.7412 0.4580; 0.7497 0.5000 0.9583; 0.7531 0.5000 0.5397; 0.5000 0.7499 0.0395; 0.7473 0.7459 0.2924; 0.5000 0.5000 0.7919"}}, "notes_on_the_results": {"doubts": ["The functionals end in different space groups, which adds to their differences.", "In r²SCAN+rVV10, PBEsol and the LDA the cell is polar, so its permittivity may be a frozen ferroelectric's, and far from that at room temperature."]}, "run_times": ["a search with the learned potential PET-MAD (49 atoms): 345 s on 16 vCPUs (AMD EPYC).", "a search with the learned potential PET-MAD (49 atoms): 416 s on 32 vCPUs (AMD EPYC).", "PBEsol relaxation in VASP, 8 runs (49 atoms): 328 to 1,255 s each on 32 vCPUs (AMD EPYC, Intel Xeon).", "PBEsol forces on displaced atoms in VASP, 8 runs (49 atoms): 1,803 to 5,842 s each on 32 vCPUs (AMD EPYC, Intel Xeon).", "r²SCAN+rVV10 relaxation in VASP (49 atoms): 2,289 s on 32 vCPUs (AMD EPYC).", "PBEsol permittivity and Born charges by perturbation theory in VASP, 2 runs (49 atoms): 1,838 to 2,246 s each on 32 vCPUs (AMD EPYC, Intel Xeon).", "r²SCAN+rVV10 forces on displaced atoms in VASP, 4 runs (49 atoms): 935 to 2,118 s each on 32 vCPUs (AMD EPYC).", "r²SCAN+rVV10 forces on a crystal that slides across the grid in VASP, 2 runs (49 atoms): 2,305 to 3,906 s each on 16 vCPUs (Intel Xeon).", "r²SCAN+rVV10 relaxation under constant forces in VASP, 2 runs (49 atoms): 1,267 to 1,957 s each on 32 vCPUs (AMD EPYC).", "r²SCAN+rVV10 levels on a fine mesh in VASP (49 atoms): 1,284 s on 32 vCPUs (Intel Xeon).", "PBEsol relaxation under constant forces in VASP, 2 runs (49 atoms): 483 to 661 s each on 32 vCPUs (AMD EPYC).", "PBEsol levels on a fine mesh in VASP, 2 runs (49 atoms): 968 to 1,308 s each on 32 vCPUs (AMD EPYC).", "LDA relaxation in VASP (49 atoms): 677 s on 32 vCPUs (AMD EPYC).", "LDA forces on displaced atoms in VASP, 2 runs (49 atoms): 381 to 1,367 s each on 32 vCPUs (AMD EPYC, Intel Xeon).", "LDA permittivity and Born charges by perturbation theory in VASP (49 atoms): 1,756 s on 32 vCPUs (Intel Xeon).", "LDA relaxation under constant forces in VASP (49 atoms): 484 s on 32 vCPUs (Intel Xeon).", "LDA levels on a fine mesh in VASP (49 atoms): 900 s on 32 vCPUs (AMD EPYC).", "HSE06 single point in VASP (49 atoms): 1,963 s on 32 vCPUs (AMD EPYC).", "dielectric-dependent hybrid single point in VASP (49 atoms): 1,108 s on 32 vCPUs (Intel Xeon)."]}